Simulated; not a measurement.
{"material": "amorphous Al₀.₅Si₀.₅O₀.₃₉N₀.₉₁ on Si", "family": "amorphous insulators on silicon, germanium and other cubic channels", "design": {"channel": "Si", "host": "Si", "guest": "Al", "share": 0.5, "nitrogen": 0.7}, "what": "one cell of amorphous Al₀.₅Si₀.₅O₀.₃₉N₀.₉₁", "formula": "Al29N53O22Si29", "method": "Quenched from the melt with the learned potential PET-MAD, which also gave the vibrations, and relaxed with its cell in r²SCAN (our DFT code). The gap with vibrations is from one snapshot, so its difference from the gap at rest is noisy. A gap is at Γ. It passes over one filled level for every 20 anions, and up to as many empty ones that are spread over fewer than ten atoms. The optical permittivity is from r²SCAN in VASP.", "check_against_measurements": {"summary": "This method failed its check, against internal photoemission from one group on 12 channels and photoemission from seven groups on silicon. Between channels, a change in the insulator's conduction edge over the channel's valence edge was 0.68 eV off (root mean square), where 0.5 was allowed and predicting no change gives 0.70. A change of insulator was 0.69 eV off for electrons, against 0.64, and 0.87 for holes, against 0.92. Without silica, both were about twice as far off as predicting no change. Against internal photoemission, the conduction edges of insulators other than silica lay 0.5 eV too low on silicon, on average, and 0.5 eV too high on germanium. Barriers for holes were 0.7 eV too high on average, and Al₂O₃'s and HfO₂'s on silicon 0.9 to 2.3 eV too high. Nine of the alloy channels weren't compared, SiGe among them. The channel's gap, which the barrier for electrons subtracts, is unchecked, as are the density, the permittivity and the bonds.", "properties": {}}, "caveats": ["By our own rule, a cell is partly crystallised if its cations' strongest Bragg peak is over half a perfect crystal's. Glassy ones have 0.15 to 0.4 of it, and some lie between.", "The hybrid's gaps of these glasses can miss those of real films by about 2 eV either way. Silica's is 9.9 eV against a measured 8.9 (Afanas'ev and Stesmans, 2000)."], "quench_ps": 13.8, "partly_crystallised": false, "density_g_cm3": 2.66, "optical_permittivity_zz": 3.358, "gap_ev": {"r2scan": 2.901, "hse06": 3.757, "dielectric_dependent_pbe0": 4.899, "dielectric_dependent_pbe0_with_vibrations": 4.611}, "cations": {"Al": {"anions_around": 3.897, "median_bond_angstrom": 1.857}, "Si": {"anions_around": 3.931, "median_bond_angstrom": 1.712}}, "largest_force_left_ev_angstrom": 0.028, "structure_from_learned_potential": {"lattice_angstrom": [[11.888, 0.0, 0.0], [0.0, 11.888, 0.0], [0.0, 0.0, 11.888]], "sites_fractional": [["Si", 0.4651, 0.2764, 0.9047], ["Al", 0.7045, 0.6704, 0.0743], ["Si", 0.6691, 0.0608, 0.0599], ["Si", 0.073, 0.6166, 0.846], ["N", 0.1487, 0.2036, 0.2398], ["Al", 0.279, 0.5596, 0.677], ["N", 0.9876, 0.9407, 0.208], ["Al", 0.8633, 0.1252, 0.4459], ["N", 0.3054, 0.372, 0.1768], ["Si", 0.1206, 0.1721, 0.11], ["O", 0.3875, 0.1676, 0.2117], ["Al", 0.226, 0.6804, 0.0588], ["O", 0.7319, 0.8327, 0.5422], ["O", 0.769, 0.4914, 0.2611], ["Si", 0.6299, 0.4777, 0.5706], ["O", 0.728, 0.3921, 0.5255], ["Al", 0.933, 0.9946, 0.0748], ["N", 0.2849, 0.4416, 0.5597], ["N", 0.3661, 0.5982, 0.0266], ["N", 0.4009, 0.7622, 0.2683], ["Al", 0.8813, 0.802, 0.8746], ["Al", 0.4311, 0.6674, 0.8998], ["N", 0.7658, 0.9198, 0.3028], ["Al", 0.7232, 0.8984, 0.6763], ["N", 0.1546, 0.8168, 0.0673], ["N", 0.6169, 0.3354, 0.2202], ["Al", 0.2908, 0.5032, 0.9263], ["O", 0.677, 0.5268, 0.0712], ["N", 0.0219, 0.7432, 0.8705], ["Si", 0.5856, 0.6555, 0.4791], ["N", 0.9499, 0.0023, 0.4423], ["N", 0.2874, 0.2539, 0.3961], ["Si", 0.0452, 0.6706, 0.6116], ["N", 0.5701, 0.6266, 0.8392], ["Al", 0.95, 0.4437, 0.99], ["O", 0.8775, 0.1376, 0.8016], ["N", 0.342, 0.6538, 0.5788], ["N", 0.0889, 0.2109, 0.822], ["Si", 0.8902, 0.5084, 0.7436], ["Si", 0.5219, 0.696, 0.2415], ["N", 0.5188, 0.5253, 0.4813], ["Al", 0.1273, 0.1526, 0.6825], ["Al", 0.5086, 0.8639, 0.0175], ["N", 0.4593, 0.247, 0.0391], ["Si", 0.2104, 0.2598, 0.8928], ["Si", 0.3701, 0.159, 0.717], ["Al", 0.2711, 0.1211, 0.3056], ["N", 0.5168, 0.5545, 0.2217], ["N", 0.2597, 0.1664, 0.6274], ["N", 0.7349, 0.1401, 0.3724], ["Al", 0.3283, 0.2779, 0.54], ["Si", 0.5809, 0.2653, 0.6958], ["Al", 0.143, 0.8894, 0.2138], ["N", 0.4636, 0.2253, 0.6256], ["Al", 0.9384, 0.2796, 0.82], ["Si", 0.6643, 0.0295, 0.3102], ["Al", 0.7311, 0.242, 0.2576], ["N", 0.7158, 0.2176, 0.6596], ["Al", 0.5251, 0.2228, 0.1762], ["O", 0.5246, 0.7733, 0.5296], ["O", 0.1785, 0.607, 0.931], ["Si", 0.7058, 0.6643, 0.8285], ["N", 0.8167, 0.6903, 0.173], ["N", 0.6615, 0.0108, 0.7584], ["Al", 0.2666, 0.6908, 0.3023], ["N", 0.9778, 0.498, 0.1267], ["N", 0.9201, 0.613, 0.649], ["Al", 0.1482, 0.8921, 0.703], ["O", 0.7618, 0.7206, 0.9471], ["N", 0.802, 0.0815, 0.0322], ["Al", 0.9714, 0.9495, 0.5838], ["Al", 0.3664, 0.5158, 0.1637], ["N", 0.1239, 0.4256, 0.3244], ["Si", 0.7686, 0.1006, 0.7219], ["Al", 0.3878, 0.9109, 0.3344], ["N", 0.0845, 0.6196, 0.4855], ["N", 0.5457, 0.9667, 0.3603], ["N", 0.0063, 0.1305, 0.0456], ["Si", 0.0372, 0.7051, 0.3774], ["N", 0.5753, 0.9961, 0.9769], ["N", 0.8893, 0.3114, 0.9612], ["N", 0.7722, 0.7744, 0.7532], ["N", 0.056, 0.022, 0.6916], ["Si", 0.8736, 0.565, 0.207], ["O", 0.9138, 0.7802, 0.3777], ["N", 0.9822, 0.5099, 0.8565], ["O", 0.9861, 0.5988, 0.2946], ["N", 0.5649, 0.2019, 0.8314], ["N", 0.2086, 0.5928, 0.1853], ["O", 0.5004, 0.4094, 0.9006], ["Si", 0.5507, 0.0547, 0.8389], ["Al", 0.6171, 0.8585, 0.4383], ["N", 0.3703, 0.5474, 0.7993], ["N", 0.6862, 0.6099, 0.5682], ["Si", 0.2187, 0.3232, 0.2905], ["Si", 0.811, 0.3104, 0.5998], ["Si", 0.8805, 0.2064, 0.0562], ["O", 0.854, 0.2513, 0.1813], ["N", 0.1903, 0.9185, 0.8546], ["O", 0.8321, 0.0013, 0.6421], ["Si", 0.6394, 0.473, 0.1944], ["Si", 0.3342, 0.909, 0.8237], ["O", 0.5793, 0.7621, 0.1111], ["O", 0.306, 0.5633, 0.3791], ["N", 0.4141, 0.0293, 0.7908], ["N", 0.228, 0.197, 0.0241], ["O", 0.1363, 0.6121, 0.7145], ["N", 0.3407, 0.248, 0.8314], ["Si", 0.0958, 0.8505, 0.9424], ["N", 0.9646, 0.9312, 0.9334], ["Si", 0.3774, 0.5439, 0.4978], ["Si", 0.9136, 0.928, 0.3274], ["N", 0.2662, 0.9769, 0.26], ["Al", 0.797, 0.6998, 0.6135], ["Al", 0.0085, 0.0587, 0.8431], ["O", 0.7689, 0.548, 0.7971], ["N", 0.4124, 0.821, 0.9094], ["Si", 0.5131, 0.4977, 0.7966], ["N", 0.5791, 0.4182, 0.6932], ["N", 0.0431, 0.813, 0.6178], ["Al", 0.3741, 0.7997, 0.5686], ["O", 0.3407, 0.8952, 0.4709], ["Al", 0.7738, 0.7653, 0.2953], ["N", 0.6292, 0.7195, 0.3505], ["Al", 0.1752, 0.4983, 0.4491], ["Si", 0.3359, 0.2496, 0.108], ["N", 0.6281, 0.1044, 0.1853], ["N", 0.8873, 0.3718, 0.7043], ["N", 0.1411, 0.7761, 0.3222], ["O", 0.9008, 0.2375, 0.5279], ["O", 0.1976, 0.3923, 0.9217], ["O", 0.3027, 0.855, 0.6941], ["Si", 0.0889, 0.5189, 0.2209]]}, "structure_after_r2scan": {"lattice_angstrom": [[11.582, 0.035, -0.187], [0.035, 11.917, 0.19], [-0.187, 0.19, 12.178]], "sites_fractional": [["Si", 0.4693, 0.2744, 0.9074], ["Al", 0.7034, 0.6717, 0.0715], ["Si", 0.6658, 0.0631, 0.0605], ["Si", 0.0713, 0.6197, 0.8433], ["N", 0.1512, 0.2099, 0.2375], ["Al", 0.2774, 0.554, 0.6781], ["N", 0.9836, 0.9389, 0.2088], ["Al", 0.8593, 0.1242, 0.4552], ["N", 0.3063, 0.3743, 0.176], ["Si", 0.1264, 0.1649, 0.1151], ["O", 0.3915, 0.1714, 0.2132], ["Al", 0.2303, 0.6796, 0.0563], ["O", 0.7324, 0.8352, 0.544], ["O", 0.776, 0.4942, 0.2628], ["Si", 0.6297, 0.4795, 0.5734], ["O", 0.7284, 0.394, 0.5302], ["Al", 0.9321, 0.992, 0.0735], ["N", 0.2821, 0.4418, 0.5607], ["N", 0.3703, 0.5946, 0.0229], ["N", 0.4025, 0.7657, 0.2629], ["Al", 0.878, 0.8042, 0.8745], ["Al", 0.4299, 0.6634, 0.8964], ["N", 0.762, 0.9203, 0.3048], ["Al", 0.7183, 0.9002, 0.6735], ["N", 0.1578, 0.8162, 0.0662], ["N", 0.6224, 0.3373, 0.2206], ["Al", 0.2879, 0.5002, 0.9277], ["O", 0.6811, 0.5278, 0.0735], ["N", 0.0216, 0.7469, 0.8652], ["Si", 0.586, 0.6551, 0.4753], ["N", 0.9491, 0.0028, 0.4412], ["N", 0.2934, 0.2526, 0.396], ["Si", 0.0437, 0.6697, 0.6098], ["N", 0.5678, 0.6253, 0.8346], ["Al", 0.9536, 0.4434, 0.9912], ["O", 0.8756, 0.133, 0.8032], ["N", 0.3455, 0.6516, 0.5873], ["N", 0.0881, 0.2025, 0.8248], ["Si", 0.8906, 0.5066, 0.7463], ["Si", 0.5246, 0.6969, 0.2409], ["N", 0.5175, 0.5254, 0.4801], ["Al", 0.1161, 0.1532, 0.683], ["Al", 0.5052, 0.8623, 0.016], ["N", 0.4612, 0.2525, 0.041], ["Si", 0.2098, 0.2552, 0.8967], ["Si", 0.3639, 0.1629, 0.7204], ["Al", 0.275, 0.1237, 0.306], ["N", 0.5206, 0.5566, 0.2214], ["N", 0.2496, 0.1746, 0.6301], ["N", 0.7334, 0.1413, 0.3714], ["Al", 0.3257, 0.2775, 0.5395], ["Si", 0.5784, 0.2679, 0.7013], ["Al", 0.1422, 0.8887, 0.212], ["N", 0.4583, 0.2285, 0.6327], ["Al", 0.937, 0.2744, 0.8262], ["Si", 0.6615, 0.0324, 0.309], ["Al", 0.7393, 0.2408, 0.2553], ["N", 0.7122, 0.219, 0.6625], ["Al", 0.5291, 0.2269, 0.1769], ["O", 0.5226, 0.772, 0.5179], ["O", 0.1771, 0.6077, 0.9326], ["Si", 0.7054, 0.6639, 0.8268], ["N", 0.8167, 0.6955, 0.1712], ["N", 0.66, 0.0071, 0.7606], ["Al", 0.2706, 0.6897, 0.2966], ["N", 0.9796, 0.5034, 0.1239], ["N", 0.92, 0.6122, 0.6533], ["Al", 0.1434, 0.8887, 0.7044], ["O", 0.7595, 0.7199, 0.9445], ["N", 0.7997, 0.084, 0.0307], ["Al", 0.9673, 0.9486, 0.5812], ["Al", 0.371, 0.5158, 0.1592], ["N", 0.128, 0.428, 0.3234], ["Si", 0.7653, 0.0992, 0.7218], ["Al", 0.3849, 0.9103, 0.3318], ["N", 0.0788, 0.6188, 0.4869], ["N", 0.5417, 0.9685, 0.3573], ["N", 0.0097, 0.1248, 0.0503], ["Si", 0.0393, 0.7046, 0.3753], ["N", 0.5715, 0.9961, 0.9782], ["N", 0.8938, 0.3103, 0.9627], ["N", 0.7692, 0.7747, 0.7521], ["N", 0.0497, 0.0189, 0.6918], ["Si", 0.8766, 0.5691, 0.2033], ["O", 0.9152, 0.7808, 0.3751], ["N", 0.9834, 0.5106, 0.8587], ["O", 0.9916, 0.6007, 0.2901], ["N", 0.5684, 0.1995, 0.8357], ["N", 0.2167, 0.5937, 0.1833], ["O", 0.5128, 0.404, 0.8973], ["Si", 0.551, 0.0534, 0.8399], ["Al", 0.621, 0.8585, 0.4319], ["N", 0.3667, 0.5408, 0.8027], ["N", 0.6867, 0.6107, 0.5696], ["Si", 0.2229, 0.3251, 0.2904], ["Si", 0.8117, 0.3095, 0.6061], ["Si", 0.8839, 0.204, 0.0572], ["O", 0.8602, 0.2488, 0.1778], ["N", 0.1892, 0.9168, 0.8517], ["O", 0.8239, 0.0075, 0.6353], ["Si", 0.6442, 0.4742, 0.1959], ["Si", 0.3344, 0.9081, 0.8189], ["O", 0.5794, 0.7625, 0.1102], ["O", 0.3011, 0.5718, 0.388], ["N", 0.4112, 0.0302, 0.7896], ["N", 0.2299, 0.1949, 0.0278], ["O", 0.137, 0.6135, 0.7163], ["N", 0.3402, 0.2454, 0.8354], ["Si", 0.0967, 0.8493, 0.9416], ["N", 0.962, 0.9299, 0.9356], ["Si", 0.3754, 0.5464, 0.5038], ["Si", 0.9134, 0.9312, 0.3276], ["N", 0.2618, 0.983, 0.2562], ["Al", 0.7956, 0.703, 0.6168], ["Al", 0.0108, 0.0518, 0.8415], ["O", 0.7681, 0.5479, 0.7974], ["N", 0.4139, 0.817, 0.9047], ["Si", 0.5134, 0.4956, 0.7964], ["N", 0.5776, 0.4202, 0.6936], ["N", 0.0404, 0.8116, 0.615], ["Al", 0.3701, 0.7983, 0.5664], ["O", 0.3346, 0.8905, 0.4642], ["Al", 0.7755, 0.7667, 0.291], ["N", 0.633, 0.7188, 0.3499], ["Al", 0.1714, 0.4984, 0.449], ["Si", 0.3366, 0.2537, 0.1091], ["N", 0.631, 0.1063, 0.1829], ["N", 0.8893, 0.3703, 0.7092], ["N", 0.1442, 0.7732, 0.3186], ["O", 0.9012, 0.232, 0.5398], ["O", 0.1949, 0.3876, 0.9239], ["O", 0.3016, 0.8562, 0.6918], ["Si", 0.0943, 0.5216, 0.2186]]}, "run_times": ["r²SCAN and HSE06 on the channel's crystal in our DFT code (8 atoms): 26 s on 16 vCPUs (Intel Xeon).", "melt, quench and vibrations of the glass with PET-MAD, 6 runs (133 atoms): 2,702 to 4,675 s each on 4 vCPUs (AMD EPYC).", "r²SCAN relaxation of the glass in our DFT code, 6 runs (133 atoms): 99 to 335 s each on 16 vCPUs (AMD EPYC, Intel Xeon).", "levels of the glass in our DFT code, once with HSE06 and twice with dielectric-dependent PBE0, 6 runs (133 atoms): 157 to 650 s each on 16 vCPUs (AMD EPYC, Intel Xeon).", "melt and quench of the insulator on the channel with PET-MAD, 10 runs (256 atoms): 1,063 to 1,541 s each on 16 vCPUs (AMD EPYC, Intel Xeon).", "r²SCAN relaxation of the stack in our DFT code, 10 runs (256 atoms): 133 to 268 s each on 16 vCPUs (Intel Xeon)."]}